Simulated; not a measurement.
{"formula": "Li2CeS3", "space_group": "C2/m", "property": "relaxed structure and formation energy", "method": {"name": "r²SCAN", "program": "dft", "known_error": "On compounds other than oxides and halides in our tests, it missed measured formation enthalpies by 0.06 eV per atom and volumes by 1.6% on average. Its competing phases and elements may have used any of our builds. Put on one zero, their energies agreed within 0.13 meV per atom in nine of ten, but about one magnetic run in fifty ended in another state."}, "notes": ["A learned potential took the relaxation's first steps, and DFT finished it. No distortion of lower symmetry was looked for, except any that an order of spins or orbitals brings, so the crystal may be unstable against one.", "The hull is built from a list of measured and predicted phases of these elements, in the same method. Most of those were relaxed by a learned potential and then loosely by DFT, which in a few left the potential's cell as it was.", "A label such as Li1 counts that element's sites, in the structure's order.", "The formation energy is relative to bcc Li, fcc Ce and orthorhombic S₈.", "r²SCAN leaves the 4f electron of trivalent Ce at the Fermi level, which can make an insulator a metal. A partly filled 4f shell has several states in r²SCAN, and a calculation can end in one that is up to 0.1 eV per atom above the lowest.", "The gap in r²SCAN is typically 20 to 30% too narrow, by our tests."], "caution": "Some of these results are doubtful; see the notes after them.", "structure": {"cell": {"a": 6.8, "b": 11.753, "c": 6.506, "beta": 110.47}, "sites": [["Li", "2a", 0, 0, 0], ["Li", "2d", 0, 0.5, 0.5], ["Li", "4g", 0, 0.3358, 0], ["Ce", "4h", 0, 0.1668, 0.5], ["S", "4i", 0.2437, 0, 0.7534], ["S", "8j", 0.247, 0.1696, 0.2514]], "relaxed_in": "r²SCAN", "before_relaxation": {"source": "a guess, made by putting other elements into another crystal's structure, and relaxing or resizing it with learned potentials", "space_group": "C2/m", "cell": {"a": 6.777, "b": 11.744, "c": 6.547, "beta": 110.21}, "sites": [["Li", "2a", 0, 0, 0], ["Li", "2d", 0, 0.5, 0.5], ["Li", "4g", 0, 0.3337, 0], ["Ce", "4h", 0, 0.1666, 0.5], ["S", "4i", 0.2431, 0, 0.7523], ["S", "8j", 0.2476, 0.1697, 0.2521]]}}, "values": {"formation_energy_eV_per_atom": -1.77, "energy_above_hull_meV_per_atom": 18, "cohesive_energy_eV_per_atom": 4.43, "band_gap_eV": 1.42, "gap_is_direct": true, "least_direct_gap_eV": 1.42, "density_g_per_cm3": 3.41, "volume_Å3_per_atom": 20.3, "magnetic_order": "none", "dimensions_of_bonding": 3, "is_polar": false, "nearest_neighbours_Å": {"Li–S": 2.68, "Ce–S": 2.71}, "neighbours": {"Li1": "6 S (2 at 2.68 and 4 at 2.75 Å) [LiS₆ octahedron, angles 87 to 93°]", "Li2": "6 S (4 at 2.76 and 2 at 2.79 Å) [LiS₆ octahedron]", "Li3": "6 S (4 at 2.72 and 2 at 2.76 Å) [LiS₆ octahedron, angles 88 to 94°]", "Ce": "6 S (4 at 2.71 and 2 at 2.72 Å) [CeS₆ octahedron]", "S1": "4 Li (1 at 2.68, 2 at 2.72 and 1 at 2.79 Å) and 2 Ce at 2.72 Å", "S2": "2 Ce at 2.71 Å and 4 Li (1 at 2.72, 1 at 2.75 and 2 at 2.76 Å)"}, "shortest_distances_of_other_pairs_Å": {"Li–Li": 3.78, "Li–Ce": 3.8, "Ce–Ce": 3.92}, "lowest_mixture_of_other_formulas": [{"formula": "Li2S", "space_group": "Fm-3m", "share_of_atoms": 0.5, "formation_energy_eV_per_atom": -1.511, "structure_is_from": "the Materials Project"}, {"formula": "Ce3S5", "space_group": "Pnma", "share_of_atoms": 0.333, "formation_energy_eV_per_atom": -2.314, "structure_is_by_analogy": true}, {"formula": "CeS3", "space_group": "P2_1/m", "share_of_atoms": 0.167, "formation_energy_eV_per_atom": -1.567, "structure_is_by_analogy": true}], "energy_above_that_mixture_meV_per_atom": 18}, "notes_on_the_results": {"notes": ["Through their 6 S, Li1 and Li3 each share edges with 8 Li and 4 Ce, and corners with 2 Li (Li–S–Li 179 to 180°) and 4 Ce. Through its 6 S, Li2 shares edges with 6 Li and 6 Ce, and corners with 6 Li (Li–S–Li 179 to 180°). Through its 6 S, Ce shares edges with 9 Li and 3 Ce, and corners with 6 Li.", "Another structure of this formula, one from Alexandria in space group C2/c, lies 5 meV per atom below the crystal, which counts as a tie, and has nearly the same volume.", "The relaxed crystal is itself among the listed phases, one built by analogy with a form of Li₂US₃.", "No moments survive from a start with parallel spins.", "The band gap is direct, at the zone-boundary point k = (0, 0, 0.5). The valence bands are as high at the zone-boundary point k = (0.5, 0.5, −0.5), to within 0.01 eV. Here k is in the reciprocal axes of the conventional cell.", "Its Ce comes out tetravalent, with no moment, which is doubtful in a compound without N, O, F or Cl: in our tests Ce was trivalent in all 30 such compounds that had a gap and a measured structure, though most of their formulas ask for that. So the real crystal, if it exists, may have moments on Ce, and then a narrower gap or none, whatever the method's usual error."]}, "run_times": {"relaxation_and_ground_state": ["The learned potential PET-MAD, first guess at the structure, which DFT may not use (12 atoms): 8 s on 4 vCPUs (AMD EPYC).", "r²SCAN single point, 2 runs (12 atoms): 14 s (36 k-points, spin-polarised) and 23 s (180 k-points) on 4 vCPUs (Intel Xeon).", "r²SCAN relaxation (12 atoms, 36 k-points, 5 steps): 18 s on 4 vCPUs (Intel Xeon).", "r²SCAN single point with band energies, 2 runs (12 atoms, 36 k-points): 6 s (bands at 69 k-points) and 11 s (bands at 98 k-points) on 16 vCPUs (Intel Xeon).", "r²SCAN single point with band energies (12 atoms, 36 k-points, bands at 17 k-points): 16 s on 4 vCPUs (Intel Xeon).", "Together these used 9.8 vCPU-minutes."]}}